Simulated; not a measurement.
{"property": "charge levels of a point defect", "host": "bixbyite Y₂O₃", "formula": "Y2O3", "space_group": "Ia-3", "defect": "Hf on a site of Y", "symbol": "Hf_Y", "method": "The defects' values and the gaps are calculated by DFT, and not measured. The main ones are the hybrid HSE06's, with PBE0's and r²SCAN's beside them where those were obtained. The program is the DFT code, a plane-wave PAW code, at 420 eV, with one mean-value k-point in each supercell. In every functional the cell is held at r²SCAN's lattice, and the host's sites and the distances between them are r²SCAN's. At each charge r²SCAN relaxed many starts in the small cell (sites, bonds made or broken, spins and random moves), and the best of those in the main cell. HSE06 then relaxed the best few at the charges that might be stable, with further starts where a carrier might settle on one atom. PBE0, whose gap is wider, relaxed HSE06's lowest states again. Charged cells have Kumagai and Oba's correction (Phys. Rev. B 89, 195205), by our own code, with the static permittivity. Band edges are the perfect crystal's in the same functional, a hybrid's from a coarse mesh plus r²SCAN's change to a fine one, and they aren't shifted to the measured gap. As a check of the size, r²SCAN's lowest structures were relaxed again in the large cell. There is no spin–orbit coupling, dispersion term or vibrational energy. Each run's spin is collinear and fixed. Open shells with no net spin were tried only on dangling bonds in a covalent crystal, or where some moments had turned over by themselves. Holes on separate anions were mostly tried only with parallel spins, so their net spin is undecided.", "known_error": "Against 60 measured levels of pairs, most of them in Si and none a deep one in an oxide, this method's HSE06 missed by 0.09 eV on average and by at most 0.42, so close levels or spins may be in the wrong order, and 14 of the 60 came out metastable or at or beyond a band's edge. Against 18 measured binding energies HSE06 missed by 0.21 eV on average and by at most 0.74, nearly always binding too strongly. Other functionals' values weren't checked against measurements. Levels in wide-gap oxides and nitrides are probably less sure, since they move with the share of exact exchange. The large cell moved about 95% of r²SCAN's levels and bindings by 0.09 eV or less, though it tends to move a layered host's further. Searching 61 defects again, with three times the random moves, found a lower state in HSE06 for 5 of them, by 0.2 to 0.5 eV, and at 7 of 183 stable charges.", "definitions": "Each charge has the lowest sites, shape and spin that were found for it, so a level may join states on unlike sites. Levels are thermodynamic. Stable charges, structures and unlabelled values are HSE06's. A level at or just beyond an edge is of a localised state, and may lie inside the real gap, above all where HSE06's is too narrow. Another functional's values are for the same charges, from its own valence band, and may lie outside its own gap. They're left out where no such state was obtained in it, or its lowest isn't counted. A state isn't counted if a carrier has over 30% of its weight spread on the far half of the atoms, so shallow, hydrogen-like levels are missing, and such a donor or acceptor shows as charged across the gap. Nor is one in which the host breaks down at an extreme charge, by joining its anions with more holes than the parts bring or by further atoms leaving their sites, though most that have a milder charge's shape do count, as do most pairs with v_O at +2. Such states weren't searched in full. A state's energy is its cell's less the perfect cell's, with its electrons exchanged at the valence band's top and no reservoir for its atoms. Its nearest atoms are in Å from its middle. An atom's moment is the spin in its share of the cell, which can be a neighbour's dangling bond's. A small v is a vacancy.", "notes_with_values_in_HSE06_unless_they_name_another_method": ["Some of these results are doubtful; see the notes after them."], "band_gap_eV": {"HSE06": 5.66, "PBE0": 6.38, "r2SCAN": 4.68}, "stable_charges_in_HSE06": [1, 0, -1], "charge_transition_levels": [{"transition": "(+1/0)", "above_valence_band_eV": {"HSE06": 5.18, "PBE0": 5.57, "r2SCAN": 4.39, "r2SCAN_in_the_large_cell": 4.39}, "below_conduction_band_in_HSE06_eV": 0.47}, {"transition": "(0/-1)", "above_valence_band_eV": {"HSE06": 5.45, "PBE0": 5.85, "r2SCAN": 4.75, "r2SCAN_in_the_large_cell": 4.72}, "below_conduction_band_in_HSE06_eV": 0.2}], "states": [{"method": "HSE06", "charge": 1, "stable_for_fermi_levels_eV": [0.0, 5.18], "net_spin_μB": 0, "structure": "One Hf lies on a 6-fold site of Y, with 6 O at 2.10 to 2.19 Å.", "energy_eV": {"HSE06": -11873.889}, "of_which_Kumagai_Oba_correction_eV": 0.166, "nearest_atoms": ["Hf 0.00 0.00 0.00", "O -1.49 -0.68 -1.30", "O 1.49 -0.68 1.31", "O 1.06 1.54 -0.96", "O -1.07 1.55 0.96", "O 1.20 -1.19 -1.39", "O -1.20 -1.19 1.39"]}, {"method": "HSE06", "charge": 0, "stable_for_fermi_levels_eV": [5.18, 5.45], "net_spin_μB": 1, "structure": "One Hf lies on a 6-fold site of Y, with 6 O at 2.07 to 2.14 Å. No atom near it has a moment of 0.1 μB.", "energy_eV": {"HSE06": -11868.705}, "of_which_Kumagai_Oba_correction_eV": 0, "nearest_atoms": ["Hf 0.00 0.00 0.00", "O 0.86 1.32 1.34", "O 1.31 0.93 -1.38", "O 1.39 -1.33 0.91", "O -1.40 1.32 -0.92", "O -1.33 -0.93 1.40", "O -0.93 -1.40 -1.32"], "next_state_found": {"method": "HSE06", "higher_by_eV": {"HSE06": 0.12}, "net_spin_μB": 1, "structure": "One Hf lies on a 6-fold site of Y, with 6 O at 2.11 to 2.24 Å. Its largest moments, in μB, are 0.18 on Hf."}}, {"method": "HSE06", "charge": -1, "stable_for_fermi_levels_eV": [5.45, 5.66], "net_spin_μB": 0, "structure": "One Hf lies 0.43 Å from a 6-fold site of Y, with 6 O at 2.08 to 2.86 Å.", "energy_eV": {"HSE06": -11863.251}, "of_which_Kumagai_Oba_correction_eV": 0.052, "nearest_atoms": ["Hf 0.00 0.00 0.00", "O 1.48 -1.35 0.56", "O -0.82 -1.35 -1.36", "O -1.43 1.12 1.07", "O 1.36 1.34 1.10", "O -0.97 1.37 -1.64", "O 1.98 1.06 -1.77"], "next_state_found": {"method": "HSE06", "higher_by_eV": {"HSE06": 0.14}, "net_spin_μB": 0, "structure": "One Hf lies 0.30 Å from a 6-fold site of Y, with 6 O at 2.12 to 2.31 Å."}}], "search": {"charges_tried": [-3, -2, -1, 0, 1], "r2SCAN_relaxations_in_the_small_cell": 279, "r2SCAN_relaxations_in_the_main_cell": 22, "HSE06_relaxations": 13}, "host_crystal": {"lattice": "relaxed in r²SCAN", "primitive_cell_Å": ["5.3046 5.3046 5.3046", "5.3046 -5.3046 -5.3046", "-5.3046 5.3046 -5.3046"], "atoms_Å": ["Y 0.0000 0.0000 0.0000", "Y 0.0000 5.3046 0.0000", "Y 0.0000 0.0000 -5.3046", "Y 5.3046 0.0000 0.0000", "Y -2.3069 5.3046 -2.6523", "Y 7.6115 0.0000 -2.6523", "Y 2.3069 0.0000 -2.6523", "Y 2.9977 5.3046 -2.6523", "Y 2.6523 2.9977 0.0000", "Y 2.6523 2.3069 -5.3046", "Y 7.9569 2.3069 0.0000", "Y -2.6523 2.9977 -5.3046", "Y 0.0000 2.6523 -7.6115", "Y 5.3046 2.6523 2.3069", "Y 5.3046 2.6523 -2.9977", "Y 0.0000 2.6523 -2.3069", "O 1.0434 1.4936 -3.9266", "O 4.2612 3.8110 -1.3780", "O -1.0434 3.8110 -3.9266", "O 6.3480 1.4936 -1.3780", "O 1.0434 9.1156 -1.3780", "O 4.2612 -3.8110 -3.9266", "O -1.0434 6.7981 -1.3780", "O 6.3480 -1.4936 -3.9266", "O 1.3780 6.3480 -3.8110", "O 3.9266 -1.0434 -1.4936", "O 1.3780 4.2612 -1.4936", "O 3.9266 1.0434 -3.8110", "O 3.9266 6.3480 3.8110", "O 1.3780 -1.0434 -9.1156", "O 3.9266 4.2612 1.4936", "O 1.3780 1.0434 -6.7981", "O 1.4936 6.6826 1.0434", "O 3.8110 -1.3780 -6.3480", "O 3.8110 6.6826 -1.0434", "O 1.4936 -1.3780 -4.2612", "O 3.8110 3.9266 -4.2612", "O 1.4936 1.3780 -1.0434", "O 1.4936 3.9266 -6.3480", "O 3.8110 1.3780 1.0434"], "static_permittivity_in_r2SCAN_xx_yy_zz": [12.8, 12.8, 12.8], "supercells": {"small": {"atoms": 80, "nearest_image_Å": 10.6}, "main": {"atoms": 160, "nearest_image_Å": 15, "matrix": [[-1, 1, 0], [0, -1, 1], [1, 2, 1]], "k_point": [-0.02, -0.23, -0.25]}, "large": {"atoms": 320, "nearest_image_Å": 18.4}}}, "notes_on_the_results": {"notes_with_values_in_HSE06_unless_they_name_another_method": ["As the cell gives it, Hf_Y would also take the charge -2 within 0.3 eV of the conduction band. That isn't counted, as those electrons may be the host's own, and so may those of any level as near to that band.", "In HSE06 the host traps a hole by itself, 0.13 eV from the band's edge, so a further one that a defect holds no more than 0.05 eV deeper isn't counted."]}, "run_times": ["search of many r²SCAN relaxations, four at a time, in the small cell, 5 runs (80 atoms): 1,078 to 1,809 s each on 16 vCPUs (AMD EPYC).", "r²SCAN relaxation, in the main cell, 23 runs: 56 to 375 s each on 8 vCPUs (AMD EPYC).", "HSE06 band edges, in the primitive cell (40 atoms): 18 s on 32 vCPUs (AMD EPYC).", "r²SCAN band edges, in the primitive cell, 2 runs (40 atoms): 7 to 10 s each on 32 vCPUs (AMD EPYC).", "HSE06 relaxation, in the main cell, 14 runs: 6 to 20 s each on one H100.", "r²SCAN relaxation, in the large cell, 6 runs: 5 to 14 s each on one H100.", "PBE0 relaxation, in the main cell, 6 runs: 7 to 17 s each on one H100.", "PBE0 band edges, in the primitive cell (40 atoms): 13 s on 32 vCPUs (AMD EPYC)."]}